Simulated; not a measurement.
{"formula": "Li3SrVN3", "space_group": "R-3", "property": "effective masses", "method": {"name": "r²SCAN without spin–orbit coupling or phonons, as the bare bands' conductivity masses, averaged over each edge's carriers at 300 K", "program": "The DFT code and BoltzTraP2 26.3.1"}, "notes": ["A carrier's mass is the harmonic mean over directions.", "The distance to the next band is the least at one k-point, among the states within 0.1 eV of the edge.", "Values are capped at 50 mₑ. A heavier mass is only rough, and the interpolation's noise can make it far too light.", "Coordinates of k are in the reciprocal axes of the conventional cell.", "The remaining notes are on the crystal's structure and ground state.", "The gap in r²SCAN is typically 20 to 30% too narrow, by our tests."], "caution": "Some of these results are doubtful; see the notes after them.", "structure": {"cell": {"a": 5.889, "c": 19.245}, "sites": [["Li", "18f", 0.0288, 0.3997, 0.3683], ["Sr", "6c", 0, 0, 0.1606], ["V", "6c", 0, 0, 0.4306], ["N", "18f", 0.0041, 0.2952, 0.5916]], "relaxed_in": "r²SCAN", "starting_structure": "a calculated one from the Open Quantum Materials Database"}, "values": {"electron_mass_mₑ": 4.1, "electron_masses_by_direction_mₑ": {"in the ab plane": 3.7, "along c": 5.5}, "electron_density_of_states_mass_mₑ": 8.4, "effective_density_of_conduction_states_at_300_K_per_cm3": 6.2e+20, "conduction_bottom_at": "Γ", "distance_to_the_next_conduction_band_eV": 0.0, "hole_mass_mₑ": 25, "hole_masses_by_direction_mₑ": {"in the ab plane": 18, "along c": "over 50"}, "hole_density_of_states_mass_mₑ": 26, "effective_density_of_valence_states_at_300_K_per_cm3": 3.4e+21, "valence_top_at": "zone-boundary point k = (0.5, 0, 0.5)", "distance_to_the_next_valence_band_eV": 0.17}, "ground_state": {"method": "r²SCAN", "program": "dft", "energy_above_hull_meV_per_atom": 16, "magnetic_order": "none"}, "notes_on_the_results": {"notes": ["Two bands meet at the conduction bottom, to within 5 meV.", "Holes, whose edge lies at the zone-boundary point k = (0.5, 0, 0.5): 17.7 mₑ in the ab plane and 110 along c, with a harmonic mean of 24.6. Their density-of-states mass, with all bands and valleys, is 26.2 mₑ. At the edge's own wavevector, the next band lies 0.27 eV lower. Among the states within 0.1 eV of the edge, that vertical distance falls to about 0.17 eV.", "HSE06 puts the conduction bottom at zone-boundary point k = (0.5, 0, 0.5), so the electrons' masses may differ from these."], "on_the_method": {"known_error": "We have no test on bands as narrow as its electrons' and holes', whose masses depend strongly on the functional, and whose real carriers often hop as small polarons."}}, "run_times": {"this_property": ["r²SCAN single point with band energies (16 atoms, 4×4×4 k-mesh, bands at 56 k-points): 19 s on 4 vCPUs (Intel Xeon).", "r²SCAN single point with band energies, 4 runs (16 atoms, 4×4×4 k-mesh): from 11 s (bands at 301 k-points) to 13 s (bands at 320 k-points) on 16 vCPUs (Intel Xeon), summing to 48 s.", "BoltzTraP2, band interpolation and Boltzmann transport (16 atoms, 5 bands, 556 irreducible k-points): 6 s on 4 vCPUs (AMD EPYC).", "Together these used 14 vCPU-minutes."]}}